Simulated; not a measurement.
{"formula": "VZn", "space_group": "P4/mmm", "property": "Bader charges", "method": {"name": "r²SCAN, with Bader's analysis of the density", "program": "our DFT code", "known_error": "In our tests on over 100 crystals, our DFT code's and VASP's mean charges of an element differed by 0.01 e in the median, and by about 0.3 e at most, in perchlorates, where our DFT code's match a calculation with all the electrons."}, "notes": ["A Bader charge is not an oxidation state: in a salt it's usually smaller, and in an alloy it also counts how the atoms share the space.", "Our own script averages the atoms' charges, and gives any maximum of the density on a bond between two like atoms of a non-metal or metalloid to those atoms.", "Electrons between the atoms, as in an electride, count as an atom's unless the density has a maximum there.", "The remaining notes are on the crystal's structure and ground state.", "r²SCAN can give a metal moments that are too large, or that the real one lacks, and can choose the wrong order.", "r²SCAN's large moments on V made several metals' volumes over 5% too large in our tests."], "values": {"mean_charges_e": {"V": 0.59, "Zn": -0.59}, "mean_basin_volumes_Å3": {"V": 12.3, "Zn": 15.3}}, "structure": {"cell": {"a": 2.596, "c": 4.102}, "sites": [["V", "1a", 0, 0, 0], ["Zn", "1d", 0.5, 0.5, 0.5]], "relaxed_in": "r²SCAN", "starting_structure": "a calculated one, made by putting other elements into a structure from the Materials Project or the Crystallography Open Database and relaxing it with the learned potential PET-OMat"}, "ground_state": {"method": "r²SCAN", "program": "our DFT code", "energy_above_hull_meV_per_atom": 0, "magnetic_order": "antiferromagnetic"}, "run_times": {"this_property": ["Our DFT code, r²SCAN single point with Bader charges (4 atoms, 3,888 k-points, spin-polarised): 46 s on 4 vCPUs (AMD EPYC)."]}}